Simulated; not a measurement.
{"material": "amorphous SiO₂/largely crystalline HfO₂ with an oxide layer of 75% Ti and 25% Ce", "family": "dipole layers between amorphous silica and largely crystalline hafnia", "design": {"dopant": "Ti", "codopant": "Ce", "share": 25}, "added_cations_1e14_per_cm2": {"Ce": 1.81, "Ti": 5.44}, "method": "Learned potentials made this structure. NEP89 quenched the two films, and PET-MAD relaxed them, and then, with every mass set to 25 u, melted the middle of the stack at 5000 K, held it at 3200 K for 4.5 ps, cooled it to 1400 K in 9 ps and then to 100 K, and relaxed it. r²SCAN at 500 eV (PAW, Γ point, dipole correction) then relaxed it for up to 12 steps, towards 0.12 eV/Å. Atoms tagged 0 stayed where the potentials put them, and those tagged 2 moved as one body. The undoped stacks' and crystalline oxides' values were calculated beforehand in the DFT code, with the same PAW files. A threshold shift is the vacuum step of a blank, which is the same stack with a layer of HfO₂, less this stack's.", "check_against_measurements": "This method missed its check: for six elements, differences between mean shifts were 0.32 V off, where 0.25 was allowed and predicting no change gives 0.44. That supports a large change's direction, and not its size. The other quantities are unchecked. No measured shift was compared for Ce. Measured with Ti alone, in other stacks: about +0.25 V for 1 nm of its oxide (Maeng et al., Applied Physics Letters 96, 082905, 2010).", "limits": "There is no silicon channel, gate metal or fixed charge, and the layer was put at the interface by hand. The potentials have no explicit long-range electrostatics. PET-MAD's energies favour large dipoles more than r²SCAN's do, so it probably exaggerates differences between layers. The slab's free faces can set its gap. The melt's height is fixed by an assumed volume for each oxide, which the added thickness mostly repeats.", "note": "This is one small glass. Its step scatters from glass to glass by 0.6 to 1.2 V, depending on the layer, so only the mean of many is a prediction. A state's shares are as the DFT code divides it among the atoms, and another division would give other shares.", "zero_of_the_shifts": "The blank only adds HfO₂ to HfO₂, which should shift nothing, yet its vacuum step lies 0.26 ± 0.05 V from that of the stack with no layer, for an unknown cause. So the zero of these shifts is unsure by about that much, and those from the blank were mostly more negative than the measured ones.", "threshold_shift_of_all_cells_V": {"mean": -0.278, "standard_error": 0.061, "cells": 122, "mean_from_the_stack_with_no_layer": -0.015}, "r2SCAN": {"vacuum_step_hafnia_less_silica_eV": -0.903, "slab_gap_eV": 1.056, "highest_filled_state_shares": {"O": 0.93, "Si": 0.0, "Hf": 0.05, "Ti": 0.01, "Ce": 0.02}, "lowest_empty_state_shares": {"O": 0.04, "Si": 0.0, "Hf": 0.0, "Ti": 0.01, "Ce": 0.95}, "threshold_shift_V": -0.462, "largest_force_left_eV_per_angstrom": 0.359, "dopants": {"Ce": {"effective_coordination_number": 5.24, "oxygen_bond_angstrom": 2.251, "share_of_its_oxygens_on_Si": 0.25, "share_of_its_oxygens_on_Hf": 0.67}, "Ti": {"effective_coordination_number": 4.44, "oxygen_bond_angstrom": 1.883, "share_of_its_oxygens_on_Si": 0.21, "share_of_its_oxygens_on_Hf": 0.75}}, "Si_O_Si_bridges": 44, "oxygens_on_one_Si": 9, "O_O_bonds": 0}, "structure_from_the_learned_potentials": {"cell_angstrom": [10.5, 10.5, 29.0], "elements": "O O O O O Si Si O Si Si Si Si O O O O O O Si O O O Si O Si Si O Si Si O O O O O O Si O O O O Si O O O O Si Si Si O O O Si Si Si O O O O O O O Si O O O Si O O Si Si O O Hf O O O Hf Hf O O O O Hf O O Hf O O Hf O Hf O O O Hf O O O O O Hf Hf O O O O O O O Hf O O O O O O O Hf Hf Hf Hf O O O O O Hf O O Hf Hf O O Hf Hf O O Hf Hf O Hf Hf O O O O O Ti O O Ti Ti O Ti O O O Ti O O O Ce O Ti O O Ce O", "tags": "000111011101001011000011101100111010001100010100101011000010011110001111122112112121112111222211122221122222211211121122211122222212112112111221111111111111111111111111", "positions_angstrom": [[0.65, 7.372, 8.609], [7.923, 1.244, 8.838], [8.606, 9.774, 5.825], [0.282, 6.294, 13.123], [2.962, 0.314, 10.851], [7.733, 6.931, 10.0], [7.054, 9.508, 6.267], [6.544, 7.683, 10.782], [8.248, 2.804, 9.226], [7.522, 4.263, 11.612], [3.577, 5.791, 7.2], [1.796, 6.535, 12.598], [9.646, 9.429, 8.132], [1.666, 3.479, 5.273], [9.041, 7.854, 10.124], [0.365, 2.667, 7.371], [0.734, 3.444, 12.572], [4.432, 6.139, 10.72], [6.63, 6.561, 7.003], [2.725, 1.775, 6.894], [2.504, 6.864, 6.601], [7.392, 6.573, 8.447], [4.243, 1.327, 13.584], [0.765, 1.422, 11.249], [9.408, 0.355, 13.797], [6.426, 0.661, 8.575], [5.49, 0.386, 9.848], [10.052, 2.49, 11.666], [10.016, 9.482, 6.564], [9.395, 3.806, 5.5], [9.627, 2.842, 10.087], [7.992, 5.616, 10.869], [4.38, 8.809, 11.209], [0.58, 0.2, 6.381], [8.088, 0.537, 14.816], [1.262, 1.297, 7.384], [8.175, 3.65, 7.813], [7.003, 2.709, 5.574], [7.138, 3.277, 10.352], [2.824, 3.954, 10.835], [0.353, 3.848, 6.224], [1.536, 0.612, 8.813], [5.041, 6.431, 7.291], [3.275, 2.569, 13.112], [3.737, 4.37, 6.454], [5.126, 7.408, 11.486], [5.783, 1.675, 5.883], [3.136, 2.977, 5.889], [9.422, 9.33, 13.27], [4.432, 2.27, 5.156], [5.418, 2.067, 14.49], [7.929, 3.869, 6.226], [3.016, 5.484, 10.24], [1.433, 0.29, 10.37], [6.676, 9.743, 7.84], [6.801, 7.912, 6.098], [5.627, 1.62, 7.517], [6.175, 0.134, 5.441], [8.948, 3.797, 12.327], [0.434, 5.36, 6.841], [0.163, 8.031, 6.148], [10.267, 8.524, 9.339], [0.649, 9.361, 10.415], [6.368, 4.395, 12.731], [5.087, 7.18, 13.111], [0.928, 6.899, 7.054], [2.892, 5.455, 8.631], [7.207, 5.324, 6.116], [4.492, 10.401, 11.008], [2.355, 3.665, 12.37], [1.863, 6.372, 10.975], [0.187, 0.67, 14.739], [8.62, 10.191, 19.755], [1.487, 0.129, 21.831], [10.232, 8.234, 23.841], [3.151, 6.304, 20.116], [3.955, 8.397, 14.447], [3.234, 1.545, 22.315], [1.464, 8.918, 18.153], [10.272, 9.271, 20.187], [6.736, 0.175, 23.786], [8.637, 2.391, 18.125], [10.232, 6.794, 22.318], [0.907, 0.999, 18.197], [4.871, 1.156, 18.415], [5.136, 5.407, 19.64], [4.983, 7.908, 22.028], [2.907, 1.371, 20.093], [1.437, 10.203, 19.732], [3.498, 0.155, 14.446], [4.984, 9.382, 23.416], [8.495, 5.38, 21.832], [3.234, 0.176, 23.788], [8.481, 7.906, 22.03], [3.25, 7.759, 18.184], [3.396, 8.995, 16.454], [3.518, 4.13, 15.917], [6.73, 8.234, 23.844], [4.983, 2.66, 22.024], [6.735, 5.424, 23.787], [4.984, 4.131, 23.415], [1.299, 5.325, 19.659], [10.099, 1.36, 20.235], [10.237, 5.425, 23.791], [3.234, 5.426, 23.789], [3.235, 8.236, 23.842], [8.495, 0.128, 21.832], [1.486, 5.378, 21.832], [10.236, 0.174, 23.789], [7.396, 9.548, 16.389], [4.51, 3.584, 18.826], [8.484, 2.657, 22.029], [8.865, 5.809, 14.576], [8.718, 10.014, 17.77], [6.903, 4.153, 19.506], [1.483, 7.907, 22.031], [1.927, 6.127, 17.793], [9.781, 7.734, 14.355], [3.232, 6.796, 22.317], [6.731, 6.795, 22.318], [1.484, 9.381, 23.417], [0.749, 8.292, 15.468], [6.99, 9.131, 20.087], [10.256, 6.542, 20.118], [4.989, 0.132, 21.831], [10.236, 2.984, 23.839], [8.484, 9.38, 23.417], [6.732, 2.986, 23.84], [1.487, 2.657, 22.027], [1.486, 4.13, 23.416], [8.469, 5.52, 19.664], [3.236, 2.985, 23.841], [10.026, 4.108, 19.724], [5.364, 10.093, 19.724], [6.733, 1.547, 22.316], [8.458, 5.644, 17.635], [8.347, 8.069, 15.638], [8.487, 4.13, 23.416], [6.522, 2.51, 18.451], [6.77, 6.523, 20.226], [4.632, 0.193, 16.501], [10.235, 1.544, 22.315], [4.985, 5.381, 21.83], [0.759, 4.625, 15.28], [6.645, 3.583, 16.5], [6.353, 5.965, 15.501], [2.654, 5.133, 13.115], [10.262, 2.487, 18.814], [2.439, 7.89, 13.142], [5.638, 9.404, 15.129], [7.141, 2.179, 15.276], [3.138, 2.296, 18.522], [6.604, 1.118, 16.677], [2.287, 5.337, 16.091], [5.014, 0.64, 12.351], [9.204, 1.418, 12.6], [3.498, 9.172, 19.644], [9.933, 4.451, 14.045], [5.734, 9.405, 17.737], [3.437, 6.613, 15.322], [1.681, 3.523, 18.651], [1.191, 10.176, 16.364], [2.996, 1.348, 16.864], [7.824, 5.089, 16.079], [8.646, 3.413, 15.042], [4.836, 6.581, 18.125], [4.974, 4.964, 14.374], [6.826, 1.248, 20.06]]}, "structure_after_r2SCAN": {"cell_angstrom": [10.5, 10.5, 29.0], "elements": "O O O O O Si Si O Si Si Si Si O O O O O O Si O O O Si O Si Si O Si Si O O O O O O Si O O O O Si O O O O Si Si Si O O O Si Si Si O O O O O O O Si O O O Si O O Si Si O O Hf O O O Hf Hf O O O O Hf O O Hf O O Hf O Hf O O O Hf O O O O O Hf Hf O O O O O O O Hf O O O O O O O Hf Hf Hf Hf O O O O O Hf O O Hf Hf O O Hf Hf O O Hf Hf O Hf Hf O O O O O Ti O O Ti Ti O Ti O O O Ti O O O Ce O Ti O O Ce O", "tags": "000111011101001011000011101100111010001100010100101011000010011110001111122112112121112111222211122221122222211211121122211122222212112112111221111111111111111111111111", "positions_angstrom": [[0.65, 7.372, 8.609], [7.923, 1.244, 8.838], [8.606, 9.774, 5.825], [0.281, 6.489, 12.969], [2.962, 0.01, 10.775], [7.642, 6.97, 10.001], [7.054, 9.508, 6.267], [6.501, 7.952, 10.599], [8.277, 2.803, 9.204], [7.485, 4.236, 11.66], [3.577, 5.791, 7.2], [1.801, 6.714, 12.477], [9.646, 9.429, 8.132], [1.666, 3.479, 5.273], [9.055, 7.724, 10.128], [0.365, 2.667, 7.371], [0.778, 3.626, 12.379], [4.378, 6.517, 10.61], [6.63, 6.561, 7.003], [2.725, 1.775, 6.894], [2.504, 6.864, 6.601], [7.392, 6.573, 8.447], [4.13, 1.557, 13.466], [0.906, 1.504, 11.213], [9.365, 0.527, 13.498], [6.426, 0.661, 8.575], [5.483, 0.311, 9.821], [10.162, 2.612, 11.496], [10.016, 9.482, 6.564], [9.395, 3.806, 5.5], [9.722, 2.893, 9.931], [7.521, 5.733, 11.03], [4.735, 9.126, 11.866], [0.58, 0.2, 6.381], [8.03, 0.757, 14.463], [1.262, 1.297, 7.384], [8.175, 3.65, 7.813], [7.003, 2.709, 5.574], [7.199, 3.286, 10.351], [3.028, 4.129, 10.856], [0.353, 3.848, 6.224], [1.536, 0.612, 8.813], [5.041, 6.431, 7.291], [3.184, 2.842, 13.215], [3.737, 4.37, 6.454], [5.226, 7.584, 11.516], [5.783, 1.675, 5.883], [3.136, 2.977, 5.889], [9.35, 9.5, 12.987], [4.432, 2.27, 5.156], [5.23, 2.034, 14.572], [7.929, 3.869, 6.226], [3.057, 5.647, 10.208], [1.429, 0.261, 10.36], [6.676, 9.743, 7.84], [6.801, 7.912, 6.098], [5.627, 1.62, 7.517], [6.175, 0.134, 5.441], [9.051, 3.989, 12.126], [0.434, 5.36, 6.841], [0.163, 8.031, 6.148], [10.231, 8.496, 9.339], [0.552, 9.387, 10.42], [6.512, 4.049, 12.955], [5.21, 7.08, 13.056], [0.928, 6.899, 7.054], [2.892, 5.455, 8.631], [7.207, 5.324, 6.116], [4.527, 10.552, 11.067], [2.388, 3.896, 12.326], [1.816, 6.439, 10.874], [0.137, 0.881, 14.421], [8.653, 10.428, 19.45], [1.513, 0.41, 21.498], [10.257, 8.515, 23.508], [3.178, 6.589, 19.793], [4.049, 8.616, 14.168], [3.26, 1.826, 21.981], [1.506, 9.217, 17.817], [10.31, 9.524, 19.853], [6.761, 0.457, 23.452], [8.672, 2.75, 17.797], [10.258, 7.075, 21.984], [0.906, 1.272, 17.834], [4.907, 1.459, 18.041], [5.163, 5.689, 19.318], [5.008, 8.19, 21.694], [2.942, 1.666, 19.735], [1.444, 10.503, 19.388], [3.398, 0.258, 14.096], [5.009, 9.663, 23.083], [8.52, 5.661, 21.498], [3.259, 0.457, 23.454], [8.506, 8.187, 21.696], [3.275, 8.043, 17.87], [3.466, 9.258, 16.136], [3.466, 4.371, 15.852], [6.755, 8.516, 23.511], [5.009, 2.941, 21.691], [6.761, 5.706, 23.453], [5.01, 4.412, 23.081], [1.316, 5.591, 19.366], [10.145, 1.609, 19.894], [10.262, 5.706, 23.458], [3.26, 5.708, 23.456], [3.26, 8.517, 23.508], [8.52, 0.41, 21.498], [1.512, 5.66, 21.499], [10.262, 0.455, 23.456], [7.439, 9.824, 16.108], [4.539, 3.863, 18.51], [8.51, 2.938, 21.696], [8.825, 6.01, 14.308], [8.759, 10.307, 17.469], [6.923, 4.444, 19.151], [1.509, 8.188, 21.697], [1.889, 6.449, 17.521], [9.742, 7.949, 14.126], [3.258, 7.077, 21.983], [6.757, 7.077, 21.984], [1.51, 9.662, 23.083], [0.745, 8.532, 15.16], [6.991, 9.412, 19.773], [10.281, 6.807, 19.791], [5.014, 0.414, 21.498], [10.261, 3.266, 23.505], [8.51, 9.661, 23.083], [6.758, 3.267, 23.507], [1.512, 2.938, 21.694], [1.512, 4.412, 23.083], [8.501, 5.776, 19.36], [3.262, 3.266, 23.508], [10.069, 4.363, 19.451], [5.389, 10.395, 19.392], [6.759, 1.828, 21.982], [8.575, 5.87, 17.33], [8.372, 8.282, 15.457], [8.513, 4.412, 23.082], [6.569, 2.782, 18.128], [6.807, 6.795, 19.886], [4.697, 0.507, 16.149], [10.261, 1.825, 21.981], [5.011, 5.662, 21.497], [0.737, 4.819, 15.095], [6.563, 3.88, 16.091], [6.386, 6.285, 15.377], [2.638, 5.352, 13.071], [10.302, 2.77, 18.486], [2.498, 8.063, 12.917], [5.69, 9.657, 14.801], [7.164, 2.449, 14.92], [3.172, 2.588, 18.16], [6.774, 1.431, 16.399], [2.224, 5.613, 15.885], [4.908, 1.235, 12.097], [9.169, 1.576, 12.288], [3.542, 9.46, 19.307], [9.95, 4.661, 13.824], [5.801, 9.722, 17.413], [3.445, 6.825, 15.154], [1.697, 3.806, 18.314], [1.269, 10.446, 16.016], [3.01, 1.578, 16.524], [7.859, 5.33, 15.824], [8.717, 3.588, 14.827], [4.856, 6.855, 17.8], [4.974, 5.128, 14.468], [6.852, 1.533, 19.722]]}, "run_times": ["melt and quench of 2 cells with the learned potential PET-MAD, 64 runs (168 atoms): 2,931 to 5,860 s each on 4 vCPUs (AMD EPYC).", "r²SCAN relaxation, 128 runs (168 atoms): 215 to 11,271 s each on 16 vCPUs (AMD EPYC, Intel Xeon).", "HSE06 single point, 4 runs (168 atoms): 455 to 694 s each on 16 vCPUs (AMD EPYC)."]}